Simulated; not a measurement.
{"step": "CH3CH2CH3* → CH3CH2CH2* + H*", "face": "NbSi₂(10-12)", "about": "Part of a network of reactions for the thermal atomic layer deposition of NbSi2 on itself. The slab was cut from the crystal at rev-vdW-DF2's lattice (a = 4.810, c = 6.607 Å), and is 7.6 Å thick, with its lowest 52% of atoms held and Si outermost. In rev-vdW-DF2 it had the lowest surface energy, by only 1 to 3%, of 24 endings of 6 low-index faces that aren't polar, each in its smallest cell, at chemical potentials midway between those of the film's equilibria with its two neighbouring solids. In rev-vdW-DF2's tests of this slab with Cl, CO and an adatom, a finer k-mesh than the energies' moved an energy of adsorption by up to 0.006 eV (0.5%), a wider cell (where the site was the same) by 0.01 eV (1.0%), and more held layers by 0.03 eV (2.5%), where the percentages are of those energies' mean size.", "method": "Plane-wave PAW DFT in our DFT code. rev-vdW-DF2 made the structures and vibrations, from starts that learned potentials proposed, and r²SCAN+rVV10, optB88-vdW and RPBE are single points on those structures. optB88-vdW is close kin to rev-vdW-DF2, so their agreement shows little, and RPBE has no dispersion, so it binds large fragments too weakly. A star marks what is adsorbed. Each fragment is alone in its cell on a clean face, where a film that grows is crowded and rough. Energies are electronic, with no zero-point energy unless they say so. The slab is Nb27Si60, with its lowest 45 atoms held, in a cell of 1.53 nm² by 25 Å, with a dipole correction. Its k-mesh is 2×2 shifted for structures and 3×3 shifted for energies, which are extrapolated from a Gaussian smearing of 0.2 eV. Each energy had a search for lower electronic states. rev-vdW-DF2's also tested for a magnet, and the other methods have spin only where it found one. Wavenumbers are with the slab held still, so by the reduced mass the stretch of a bond to one of its atoms is too low, by up to about half where that atom is much the lighter. Reactants and products are each at their lowest found, and apart, from runs that aren't among those timed here. Free molecules and solids were relaxed in rev-vdW-DF2 too, in cells and meshes of their own, and each method has one cutoff for them and the slab. Atoms count as bonded within 1.22 times the sum of their covalent radii plus 0.1 Å, and hollows of different stacking aren't told apart.", "search": "The learned potential PET-MAD began 18 scans and 40 guesses with the bonds half made, and refined the lowest, which it also tried at 24 other places. Another learned potential climbed from 32 copies of the lowest tops. DFT tried 4 of the lowest paths, and a lower one may exist. Moves between sites and conformers are taken to be faster than the step. One calculator jumped between all these structures, which is the likely cause of any warning on its trajectory's energy.", "known_errors": ["Against 15 barriers of small molecules on Ru, Rh, Ir and NiAl, derived from measurements (three are those of functionals that match molecular beams, one of them RPBE), the mean absolute error was 0.41 eV (46% of the mean size) in rev-vdW-DF2, 0.50 (55%) in r²SCAN+rVV10, 0.35 (39%) in optB88-vdW and 0.16 (18%) in RPBE. On average rev-vdW-DF2 put the 7 from the gas 0.56 eV (77%) too low, the 5 splittings on the surface 0.29 eV (31%) too low and the 3 recombinations 0.28 eV (22%) too high. In rev-vdW-DF2, 29 differences between them of over 0.2 eV (0.87 on average) were 58% off, and 86% had the right sign. So rev-vdW-DF2 missed our pass mark (0.2 eV and 25%, with differences under 50% off and 85% right in sign). RPBE met it. Trends between faces are barely tested. No measured case had a halogen, a precursor or a large ligand, or was on Mo or a silicide.", "A random 162 steps were searched again on PET-MAD alone, about three times as hard and from another seed. In rev-vdW-DF2 its top was over 0.1 eV lower (about 14% of a typical barrier) in 24, and that much higher in 11. Only 10 of the lower ones were converged saddles that lead to the products, and those were at most 0.5 eV lower.", "As a test of the program alone, VASP made r²SCAN+rVV10 single points on the same structures for 1099 steps of smaller fragments without spin. Its barriers differed from our DFT code's by a mean 0.004 eV (0.6% of their mean size), and by at most 0.03."], "outcome": "The top is a saddle that was converged on DFT's forces, with a negative curvature along its mode. DFT relaxations from its two sides gave the structures before and after it. Those could stop at 0.05 eV/Å, so either may be a shelf and no true minimum.", "top_above_the_reactants_eV": {"rev-vdW-DF2": 1.25, "r²SCAN+rVV10": 1.26, "optB88-vdW": 1.35, "RPBE": 1.51, "range": "0.26 eV, 19% of their mean size (0.10 eV without RPBE)"}, "top_above_the_free_molecule_eV": {"rev-vdW-DF2": 0.94, "r²SCAN+rVV10": 0.96, "optB88-vdW": 0.96, "RPBE": 1.66, "range": "0.72 eV, 64% of their mean size (0.02 eV without RPBE)", "signs": "agree"}, "reaction_energy_eV": {"rev-vdW-DF2": -0.4, "r²SCAN+rVV10": -0.58, "optB88-vdW": -0.3, "RPBE": -0.06, "range": "0.52 eV, 155% of their mean size (0.28 eV without RPBE)", "signs": "agree"}, "rates": {"about": "By transition-state theory, at kT/h over the highest in free energy of the top and the two sides, with no tunnelling, diffusion or count of equivalent paths. Where two fragments meet, a constant is per site, and is to be multiplied by both coverages. The adsorbate's atoms vibrate harmonically on a rigid slab, with imaginary modes and those under 50 cm⁻¹ raised to that, which understates the entropy of what is loosely bound.", "°C": [200, 300, 400], "forward": {"rev-vdW-DF2_zero_point_change_to_the_top_eV": -0.15, "rev-vdW-DF2_prefactor_over_the_top_at_300_°C_per_s": "3.4e+11", "log10_rate_constant_per_s": {"rev-vdW-DF2": [-0.2, 1.9, 3.3], "r²SCAN+rVV10": [-0.3, 1.8, 3.2], "optB88-vdW": [-1.3, 1.0, 2.6], "RPBE": [-2.9, -0.4, 1.4], "range": [2.7, 2.3, 1.9], "range_without_RPBE": [1.1, 0.9, 0.7]}}, "backward": {"rev-vdW-DF2_zero_point_change_to_the_top_eV": -0.05, "rev-vdW-DF2_prefactor_over_the_top_at_300_°C_per_s": "2.2e+13", "log10_rate_constant_per_s": {"rev-vdW-DF2": [-3.9, -0.8, 1.4], "r²SCAN+rVV10": [-5.8, -2.4, 0.0], "optB88-vdW": [-3.9, -0.8, 1.3], "RPBE": [-3.0, 0.0, 2.0], "range": [2.8, 2.4, 2.0], "range_without_RPBE": [1.9, 1.6, 1.4]}}, "from_the_gas": {"about": "Of an ideal gas that is trapped at every collision, and then either leaves or takes this step, on 15 sites a nm².", "collisions_per_site_and_s_at_10_Pa": [12000.0, 11000.0, 10000.0], "log10_chance_per_collision": {"rev-vdW-DF2": [-12.3, -10.7, -9.5], "r²SCAN+rVV10": [-12.5, -10.8, -9.6], "optB88-vdW": [-12.6, -10.9, -9.6], "RPBE": [-20.1, -17.0, -14.9], "range": [7.8, 6.3, 5.4], "range_without_RPBE": [0.3, 0.2, 0.1]}}}, "in_rev-vdW-DF2": {"apart": {"CH3CH2CH3*": "no bond to the slab", "CH3CH2CH2*": "C to 1 Nb and 1 Si; H to 1 Nb", "H*": "H to 1 Nb and 1 Si"}, "along_the_path": {"before": {"eV_against_the_top_on_the_structures_mesh": -1.2, "parting_C8–H10_Å": 1.1, "bonded": "no bond to the slab"}, "top": {"eV_against_the_top_on_the_structures_mesh": 0.0, "parting_C8–H10_Å": 1.64, "bonded": "C to 1 Nb; H to 1 Nb and 1 Si"}, "after": {"eV_against_the_top_on_the_structures_mesh": -0.92, "parting_C8–H10_Å": 2.96, "bonded": "C to 1 Si; H to 1 Nb and 1 Si; H to 1 Nb"}}, "at_the_top": {"bonds_to_the_slab_Å": {"C8–Nb(s)": [2.59], "H10–Si(s)": [1.78], "H10–Nb(s)": [1.91]}, "own_bonds_Å": {"C1–C5": 1.53, "C5–C8": 1.53}, "bader_charge_e": -0.49, "bader_charges_e": {"C1": 0.02, "C5": 0.06, "C8": -0.24}, "work_function_eV": {"clean": 4.98, "with_it": 4.69}, "d_band_centre_of_the_bonded_atoms_when_clean_eV": 0.64, "largest_move_of_a_slab_atom_Å": 0.13, "wavenumbers_cm-1": "771i 44 59 112 134 173 236 258 459 549 696 794 870 994 1003 1044 1124 1205 1260 1277 1353 1402 1415 1438 1447 1546 2901 2918 2930 2933 2988 3002 3004", "structure_Å": "C1 0.00 0.00 3.90; H2 -0.42 1.02 3.97; H3 1.03 0.03 4.28; H4 -0.59 -0.65 4.58; C5 -0.04 -0.52 2.46; H6 0.44 -1.51 2.41; H7 0.58 0.15 1.83; C8 -1.48 -0.62 1.96; H9 -2.04 0.31 2.14; H10 -2.56 -1.25 0.89; H11 -1.98 -1.42 2.54; Nb(s) -1.48 -0.82 -0.62; Si(s) -3.83 -2.03 -0.08"}}, "notes": ["In RPBE the reactant lies above the free molecule at this structure, so that method's rates here mean little.", "No barrier was sought between the gas and its adsorbed state."], "run_times": ["a search for a fragment's poses with the learned potential PET-MAD (98 atoms): 491 s on 16 vCPUs (AMD EPYC).", "a search for a step's saddles with the learned potential PET-MAD (98 atoms): 1,382 s on 16 vCPUs (AMD EPYC).", "rev-vdW-DF2 search for a saddle and its ends in our DFT code, with the learned potential PET-MAD choosing the steps, 2 runs (98 atoms): 589 to 1,411 s each on 16 vCPUs (AMD EPYC).", "rev-vdW-DF2 relaxation of a slab in our DFT code (87 atoms): 33 s on 16 vCPUs (AMD EPYC).", "rev-vdW-DF2 single point on a slab in our DFT code, with a search for lower electronic states, 3 runs (87 to 98 atoms): 16 to 317 s each on 16 vCPUs (AMD EPYC).", "r²SCAN+rVV10 single point on a slab in our DFT code, with a search for lower electronic states, 2 runs (87 to 98 atoms): 89 to 143 s each on 16 vCPUs (AMD EPYC).", "optB88-vdW single point on a slab in our DFT code, with a search for lower electronic states, 2 runs (87 to 98 atoms): 48 to 206 s each on 16 vCPUs (AMD EPYC, Intel Xeon).", "RPBE single point on a slab in our DFT code, with a search for lower electronic states, 2 runs (87 to 98 atoms): 24 to 128 s each on 16 vCPUs (AMD EPYC, Intel Xeon).", "searches for saddles and their ends with a learned potential, and not DFT (98 atoms): 22 s on one shared H100.", "rev-vdW-DF2 force constants of an adsorbate by finite differences in our DFT code, 2 runs (98 atoms): 545 to 568 s each on 16 vCPUs (AMD EPYC)."]}